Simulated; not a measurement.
{"formula": "Sr3In4Sn2", "space_group": "C2/m", "property": "electric field gradients and quadrupole couplings", "method": {"name": "r²SCAN", "program": "dft", "known_error": "In our tests on 74 crystals, 83 quadrupole couplings of various elements lay typically 10% from the measured ones, and within 25% four times in five, though small ones can be far off."}, "notes": ["The gradients are for atoms at rest. Vzz is the tensor's principal value of largest size. A coupling is the size of eQVzz/h, for the isotope's tabulated quadrupole moment Q (Stone, IAEA, INDC(NDS)-0833, 2021). A site's number counts its element's sites in the structure's order.", "Spin–orbit coupling is left out, which can move the gradients at and beside In and Sn. In our tests it moved some heavy elements' by next to nothing, and Bi's in Bi₂Se₃ by over half."], "caution": "Some of these results are doubtful; see the notes after them.", "values": {"sites": {"Sr1": {"Vzz_1e21_V_per_m2": -2.55, "asymmetry": 0.48, "isotope": "87Sr", "quadrupole_coupling_size_MHz": 18.8, "highest_NQR_line_MHz": 3.07}, "Sr2": {"Vzz_1e21_V_per_m2": 2.11, "asymmetry": 0.35, "isotope": "87Sr", "quadrupole_coupling_size_MHz": 15.6, "highest_NQR_line_MHz": 2.57}, "In1": {"Vzz_1e21_V_per_m2": -3.9, "asymmetry": 0.95, "Vzz_axis": "at 61° to its shortest bond (to Sn)", "isotope": "115In", "quadrupole_coupling_size_MHz": 72.8, "highest_NQR_line_MHz": 11.2}, "In2": {"Vzz_1e21_V_per_m2": -9.71, "asymmetry": 0.93, "Vzz_axis": "along b", "isotope": "115In", "quadrupole_coupling_size_MHz": 181, "highest_NQR_line_MHz": 28.0}, "Sn": {"Vzz_1e21_V_per_m2": -18.0, "asymmetry": 0.33}}}, "structure": {"cell": {"a": 12.585, "b": 4.835, "c": 9.601, "beta": 106.35}, "sites": [["Sr", "2a", 0, 0, 0], ["Sr", "4i", 0.3148, 0, 0.3517], ["In", "4i", 0.0021, 0, 0.3457], ["In", "4i", 0.2464, 0, 0.917], ["Sn", "4i", 0.387, 0, 0.7181]], "relaxed_in": "r²SCAN", "starting_structure": "a calculated one from the Alexandria database"}, "ground_state": {"method": "r²SCAN", "program": "dft", "energy_above_hull_meV_per_atom": 27, "magnetic_order": "none"}, "notes_on_the_results": {"notes": ["By Löwdin's projections, In1's p orbital along the axis of Vzz holds 0.73 electrons, and the two across it 0.68 each on average; In2's p orbital along the axis of Vzz holds 0.78 electrons, and the two across it 0.68 each on average. These counts move charge from anions to cations, so they compare only between sites with like neighbours, and to about 0.03 electron. In our tests an imbalance of under 0.2 electron followed the gradient poorly.", "At Sr1, Sr2 and Sn, a coarser mesh of k-points may change the gradient by up to a quarter, or by 0.04 × 10²¹ V/m² where it is small.", "Where the asymmetry is near 1, Vzz's sign and axis say little."]}, "run_times": {"this_property": ["r²SCAN single point with electric field gradients, 2 runs (9 atoms): 19 s (768 k-points) and 31 s (1,512 k-points) on 16 vCPUs (AMD EPYC).", "r²SCAN single point (9 atoms, 375 k-points): 18 s on 16 vCPUs (AMD EPYC).", "Together these used 18 vCPU-minutes."]}}